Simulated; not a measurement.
{"formula": "MnPt6Al", "space_group": "P4/mmm", "property": "Bader charges", "method": {"name": "r²SCAN, with Bader's analysis of the density", "program": "our DFT code", "known_error": "In our tests on over 100 crystals, our DFT code's and VASP's mean charges of an element differed by 0.01 e in the median, and by about 0.3 e at most, in perchlorates, where our DFT code's match a calculation with all the electrons."}, "notes": ["Sites are numbered by element in the order of the structure's list, and are given only where an element's atoms differ by 0.05 e or more.", "A Bader charge is not an oxidation state: in a salt it's usually smaller, and in an alloy it also counts how the atoms share the space.", "Our own script averages the atoms' charges, and gives any maximum of the density on a bond between two like atoms of a non-metal or metalloid to those atoms.", "Electrons between the atoms, as in an electride, count as an atom's unless the density has a maximum there.", "The values leave out spin–orbit coupling.", "The remaining notes are on the crystal's structure and ground state.", "r²SCAN can give a metal moments that are too large, or that the real one lacks, and can choose the wrong order."], "values": {"mean_charges_e": {"Mn": 1.12, "Pt": -0.55, "Al": 2.19}, "charges_of_unlike_sites_e": {"Pt1": -0.39, "Pt2": -0.67, "Pt3": -0.56}, "mean_basin_volumes_Å3": {"Mn": 9.6, "Pt": 17.3, "Al": 5.0}}, "structure": {"cell": {"a": 3.907, "c": 7.778}, "sites": [["Mn", "1a", 0, 0, 0], ["Pt", "1c", 0.5, 0.5, 0], ["Pt", "1d", 0.5, 0.5, 0.5], ["Pt", "4i", 0, 0.5, 0.253], ["Al", "1b", 0, 0, 0.5]], "relaxed_in": "r²SCAN", "starting_structure": "a calculated one from the Alexandria database"}, "ground_state": {"method": "r²SCAN", "program": "our DFT code", "energy_above_hull_meV_per_atom": 14, "magnetic_order": "ferromagnetic"}, "run_times": {"this_property": ["Our DFT code, r²SCAN single point with Bader charges (8 atoms, 784 k-points, spin-polarised): 58 s on 4 vCPUs (AMD EPYC)."]}}